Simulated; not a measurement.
{"formula": "Li3CuO3", "space_group": "P4_2/mnm", "property": "electric field gradients and quadrupole couplings", "method": {"name": "r²SCAN", "program": "dft", "known_error": "In our tests on 74 crystals, 83 quadrupole couplings of various elements lay typically 10% from the measured ones, and within 25% four times in five, though small ones can be far off."}, "notes": ["The gradients are for atoms at rest. Vzz is the tensor's principal value of largest size. A coupling is the size of eQVzz/h, for the isotope's tabulated quadrupole moment Q (Stone, IAEA, INDC(NDS)-0833, 2021). A site's number counts its element's sites in the structure's order.", "The remaining notes are on the crystal's structure and ground state.", "In our tests on oxides and fluorides of Cu or Ag that is beyond divalent, the gap in r²SCAN was typically 45 to 65% narrower than HSE06's, which may itself be too wide."], "structure": {"cell": {"a": 8.658, "c": 3.563}, "sites": [["Li", "4f", 0.167, 0.167, 0], ["Li", "8i", 0.1404, 0.603, 0], ["Cu", "4f", 0.3867, 0.3867, 0], ["O", "4g", 0.3985, 0.6015, 0], ["O", "8i", 0.1776, 0.3877, 0]], "relaxed_in": "r²SCAN", "starting_structure": "a calculated one from the Materials Project"}, "values": {"sites": {"Li1": {"Vzz_1e21_V_per_m2": 0.07, "asymmetry": 0.17, "isotope": "7Li", "quadrupole_coupling_size_MHz": 0.068, "highest_NQR_line_MHz": 0.034}, "Li2": {"Vzz_1e21_V_per_m2": 0.35, "asymmetry": 0.32, "isotope": "7Li", "quadrupole_coupling_size_MHz": 0.337, "highest_NQR_line_MHz": 0.171}, "Cu": {"Vzz_1e21_V_per_m2": -10.1, "asymmetry": 0.1, "Vzz_axis": "along c", "isotope": "63Cu", "quadrupole_coupling_size_MHz": 53.8, "highest_NQR_line_MHz": 26.9}, "O1": {"Vzz_1e21_V_per_m2": -8.67, "asymmetry": 0.39, "isotope": "17O", "quadrupole_coupling_size_MHz": 5.37, "highest_NQR_line_MHz": 1.57}, "O2": {"Vzz_1e21_V_per_m2": 13.6, "asymmetry": 0.19, "isotope": "17O", "quadrupole_coupling_size_MHz": 8.43, "highest_NQR_line_MHz": 2.51}}}, "ground_state": {"method": "r²SCAN", "program": "dft", "energy_above_hull_meV_per_atom": 0, "magnetic_order": "none"}, "notes_on_the_results": {"notes": ["By Löwdin's projections, Cu's d orbitals hold 9.16 electrons, and dxy + dx²−y² − (dxz + dyz)/2 − dz² is −0.68, with z along the axis of Vzz. These counts move charge from anions to cations, so they compare only between sites with like neighbours, and to about 0.03 electron. A positive imbalance makes Vzz more positive, but uneven p orbitals, which aren't counted, often outweigh it."]}, "run_times": {"this_property": ["r²SCAN single point with electric field gradients (28 atoms, 126 k-points): 17 s on 4 vCPUs (AMD EPYC).", "r²SCAN single point (28 atoms, 126 k-points): 25 s on 4 vCPUs (AMD EPYC).", "Together these used 2.8 vCPU-minutes."]}}